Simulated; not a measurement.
{"formula": "PbYAgF6", "space_group": "P-31c", "property": "effective masses", "method": {"name": "r²SCAN without spin–orbit coupling or phonons, as the bare bands' conductivity masses, averaged over each edge's carriers at 300 K", "program": "The DFT code and BoltzTraP2 26.3.1"}, "notes": ["A carrier's mass is the harmonic mean over directions.", "The distance to the next band is the least at one k-point, among the states within 0.1 eV of the edge.", "Spin–orbit coupling on its heavy atoms can change the masses markedly.", "Coordinates of k are in the reciprocal axes of the conventional cell.", "The remaining notes are on the crystal's structure and ground state.", "r²SCAN puts Cu's and Ag's filled d levels too high, so such a compound's gap is typically 1 to 2 eV too narrow, and can close.", "With spin–orbit coupling a gap in r²SCAN is usually too narrow, so it needn't be nearer the real one than the gap without."], "caution": "Some of these results are doubtful; see the notes after them.", "values": {"electron_mass_mₑ": 0.83, "electron_masses_by_direction_mₑ": {"in the ab plane": 0.75, "along c": 1.1}, "electron_density_of_states_mass_mₑ": 0.82, "effective_density_of_conduction_states_at_300_K_per_cm3": 1.9e+19, "conduction_bottom_at": "Γ", "distance_to_the_next_conduction_band_eV": 0.44, "hole_mass_mₑ": 8.1, "hole_masses_by_direction_mₑ": {"in the ab plane": 8.6, "along c": 7.2}, "hole_density_of_states_mass_mₑ": 9.5, "effective_density_of_valence_states_at_300_K_per_cm3": 7.4e+20, "valence_top_at": "near k = (0.67, −0.33, 0.41)", "distance_to_the_next_valence_band_eV": 0.0}, "structure": {"cell": {"a": 6.024, "c": 10.226}, "sites": [["Ag", "2c", "1/3", "2/3", 0.25], ["Pb", "2b", 0, 0, 0], ["Y", "2d", "2/3", "1/3", 0.25], ["F", "12i", 0.0358, 0.3578, 0.6334]], "relaxed_in": "r²SCAN", "starting_structure": "a calculated one from the Alexandria database"}, "ground_state": {"method": "r²SCAN", "program": "dft", "energy_above_hull_meV_per_atom": 123, "magnetic_order": "none"}, "notes_on_the_results": {"on_the_method": {"known_error": "We have no test on bands as narrow as its holes', whose masses depend strongly on the functional, and whose real carriers often hop as small polarons."}}, "run_times": {"this_property": ["r²SCAN single point with band energies, 2 runs (18 atoms, 48 k-points): 14 s (bands at 1 k-point) and 22 s (bands at 28 k-points) on 4 vCPUs (Intel Xeon).", "r²SCAN single point with band energies, 4 runs (18 atoms, 48 k-points): from 9 s (bands at 57 k-points) to 31 s (bands at 320 k-points) on 16 vCPUs (Intel Xeon), summing to 68 s.", "BoltzTraP2, band interpolation and Boltzmann transport (18 atoms, 6 bands, 207 irreducible k-points): 5 s on 4 vCPUs (AMD EPYC).", "Together these used 21 vCPU-minutes."]}}